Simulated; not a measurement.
{"property": "capture of carriers at a defect's level", "host": "tetragonal SrTiO₃", "formula": "SrTiO3", "space_group": "I4/mcm", "defect": "vanadium (V, which isn't a vacancy) on a site of Ti", "symbol": "V_Ti", "level": "(+1/0)", "series": ["Capture at the levels of V_Ti in tetragonal SrTiO₃", "Capture at the (+1/0) level of V_Ti in tetragonal SrTiO₃, alone and with a neighbouring defect", "Capture at the (+1/0) level of defects on a site of Ti in tetragonal SrTiO₃", "Capture at the (+1/0) level of V on a cation's site, in several hosts"], "method": "Every value is calculated by DFT, and not measured, in our plane-wave PAW DFT code. Each is under its method's name: the screened hybrid HSE06; DD-r²SCAN, which is r²SCAN with a share of 1/ε∞ = 0.177 of unscreened exact exchange; the middle-range hybrid HISS; or plain r²SCAN, whose gap is too narrow. The cell has 130 sites, on r²SCAN's lattice, with one mean-value k-point and smooth cutoffs centred on 510 eV (HSE06 and HISS) and 540 eV (DD-r²SCAN and r²SCAN). Each charge's start came from a search of many sites, shapes and spins in r²SCAN and HSE06. HSE06 relaxed those starts. To find two states that a downhill path joins, one charge's structure is then given the other charge and relaxed. Each method relaxed both states at those spins, and followed each along the line through the minima, with closed shells kept unpolarised. Lower electronic states were searched for at both minima's structures, and not at the other points. The points take a looser SCF tolerance than the default, which moved a test's energy by under 0.2 meV. Where the carrier leaves its orbital on the defect, the difference of the two curves is extended as a straight line. Levels have Kumagai and Oba's correction (Phys. Rev. B 89, 195205), and count from that method's own band edges. The ions beyond the cell are added, as a second vibration that a point charge displaces, to the relaxation energies, Huang–Rhys factors, light, barriers and cross-sections. Cross-sections follow Alkauskas, Yan and Van de Walle (Phys. Rev. B 90, 075202), on each method's anharmonic curves. All take HSE06's electron–phonon coupling with the bands within 26 meV of the edge, uncorrected for the cell's charge, and a point charge's Sommerfeld factor at HSE06's harmonic mean mass. That analysis is by our own code. There is no spin–orbit coupling, dispersion term, vibrational entropy or narrowing of the gap by vibrations.", "lab_check": {"result": "This kind missed most of the marks that were set before it was compared with measurements. Only its levels passed. The figures are HSE06's, mostly for Si, Ge and GaN, and no gate oxide or silicon nitride was checked.", "levels": "Passed in HSE06 and DD-r²SCAN, and missed in the other two. 55 of 57 were found, and missed by 0.13 eV on average (10% of the gap), and by up to 0.67. DD-r²SCAN's missed by 0.13, HISS's by 0.18 and r²SCAN's by 0.28. Differences within a host missed by 0.14 eV, which is 90% of their mean size, though those over 0.2 eV had the right sign in 93% of pairs. The only three in oxides (Ga₂O₃ and ZnO) were all about 0.4 eV too shallow (34 to 71% of their depth). HSE06's gaps of GaN and AlN are 8% too narrow, and the other hybrids' 5 to 16% too wide. Oxides' gaps may be further off.", "relaxation_energies": "Missed. 20 were too large by 0.17 eV on average (53% of the measured mean), as an offset and not a factor, and the other hybrids' were larger still. In GaN about 0.07 eV of that comes from how the measured ones are defined. Changes within a host were good to 28%, and those over 0.1 eV had the right sign in 96% of pairs. Ten phonon energies were 37% too low, largely as they leave out the ions beyond the cell.", "light": "Missed. All 16 energies were too low, by 0.45 eV on average (17%; DD-r²SCAN's missed by 12% and HISS's by 11%) and by up to 1.3 in ZnO, though changes over 0.2 eV within a host all had the right sign. Ten widths in GaN were within 11% on average, but their order was unreliable.", "cross_sections": "Missed badly. 30 of 44 got a value. The 16 that release under three times their relaxation energy were off by a median factor of 10, and by up to 10⁵. The other 14 were off by a median factor of about 6,000, and by up to 10¹⁰ or more, nearly all too low, as were all 7 at attractive centres.", "barriers": "Missed. The cross-sections' own had a value for only 11, which missed by 0.02 eV on average, or as much as their size. Of the 16 classical barriers on the curves, 8 were under 0.1 eV, and the rest were 0.12 to 2.3 eV. So a high barrier or a small cross-section here doesn't show that the real capture is slow."}, "known_error": "A random sample, of 69 levels of 25 defects, was repeated in HSE06 in a cell about twice as large, at one k-point. In gaps over 2 eV the levels moved by 0.3% of the gap on average, the relaxation energies by 1.5% of their mean and the barriers by 5% of theirs. In narrower gaps those were 1.3%, 7% and 27%, the last mostly in a few cases. Cross-sections typically moved under twofold, but at worst by over 10⁵ (in Ge). By the later, fuller set of those repeats, about one in nine distances between the minima, and one in seven Huang–Rhys factors, moved by 10% or more. Searching 26 crossings in all coordinates changed their barriers by about 20% of their mean, and lowered 5 by over 0.1 eV. In a small cell, VASP's HSE06 repeated 172 sums of the two relaxation energies to 0.3% of their mean in the wider gaps, and to 0.5% in the narrower. In one more it ended in another electronic state, and was 55% higher. A barrier that rests on an extended curve is rough. Searching 47 defects again, with three times the random moves, found a state that was over 0.1 eV lower at 5 of their 154 stable charges (3%), all in oxides.", "definitions": "Q is the mass-weighted distance along the straight line from the higher charge's minimum (x = 0) to the lower's (x = 1). A charge's relaxation energy is its energy at the other's structure above its own minimum. Its phonon energy is from the cell's curvature along Q about that minimum, and its Huang–Rhys factor counts the phonons in its relaxation. A barrier on the curves is the least classical energy at which the two states meet, with the carrier at its band's edge. Tunnelling or a crossing off the line can make a real activation energy far lower, and a repulsive centre's field adds to it. Marcus's is (released − λ)²/4λ, for the mean relaxation energy λ, where the two are within twofold. A capture is inverted if it releases more than the final charge's relaxation energy. Light's energies are vertical ones, between the level and that band's edge. They're given where they lie in the gap and both charges keep the carrier on the defect, and don't show that it glows. A width is at half height, for a Gaussian. It takes one vibration along the line for all those in the cell, and so is narrower than they would give wherever soft and stiff ones both take part. A cross-section is for direct capture by many phonons alone, into one final structure, and is the coefficient over √(3kT/m), with the density-of-states mass. It leaves out capture through excited or hydrogen-like states, other vibrations, Auger capture and light, so a real one can be far larger. The carrier is taken to be in its band, though many oxides trap holes by themselves. A host's atom between the sites, with an empty site beside it, has sometimes just swung aside by about 1 Å, with its bonds whole. A small v is a vacancy.", "notes_with_values_in_HSE06_unless_they_name_another_method": ["This host has a very soft polar vibration, so its values depend more than most on the cell and the lattice.", "Some of these results are doubtful; see the notes after them."], "band_gap_eV": {"HSE06": 3.35, "DD-r²SCAN": 3.75, "HISS": 4.06, "r²SCAN": 2.3}, "level_above_valence_band_eV": {"HSE06": 1.94, "DD-r²SCAN": 2.08, "HISS": 1.91, "r²SCAN": 1.69}, "distance_between_the_minima_u½Å": {"HSE06": 2.31, "DD-r²SCAN": 2.45, "HISS": 2.35, "r²SCAN": 2.14}, "longest_move_of_an_atom_Å": {"HSE06": 0.16, "DD-r²SCAN": 0.17, "HISS": 0.17, "r²SCAN": 0.14}, "part_of_each_relaxation_energy_from_ions_beyond_the_cell_eV": 0.31, "states": [{"charge": 1, "net_spin_μB": 0, "structure_in_HSE06": "One V lies on a 6-fold site of Ti, with 6 O at 1.73 to 2.08 Å.", "relaxation_energy_eV": {"HSE06": 1.14, "DD-r²SCAN": 1.13, "HISS": 1.27, "r²SCAN": 0.91}, "phonon_energy_meV": {"HSE06": 43, "DD-r²SCAN": 40, "HISS": 46, "r²SCAN": 38}, "Huang_Rhys_factor": {"HSE06": 23.0, "DD-r²SCAN": 24.0, "HISS": 24.0, "r²SCAN": 19.0}}, {"charge": 0, "net_spin_μB": 1, "structure_in_HSE06": "One V lies on a 6-fold site of Ti, with 6 O at 1.75 to 2.02 Å.", "relaxation_energy_eV": {"HSE06": 1.18, "DD-r²SCAN": 1.18, "HISS": 1.33, "r²SCAN": 0.88}, "phonon_energy_meV": {"HSE06": 37, "DD-r²SCAN": 35, "HISS": 39, "r²SCAN": 35}, "Huang_Rhys_factor": {"HSE06": 27.0, "DD-r²SCAN": 28.0, "HISS": 30.0, "r²SCAN": 20.0}}], "electron_capture": {"reaction": "V_Ti(+1) + e⁻ → V_Ti(0)", "centre": "attractive", "energy_released_eV": {"HSE06": 1.41, "DD-r²SCAN": 1.67, "HISS": 2.15, "r²SCAN": 0.61}, "barrier_rests_on_an_extended_curve_in": "HSE06, DD-r²SCAN, HISS and r²SCAN", "barrier_on_the_curves_eV": {"HSE06": 0.01, "DD-r²SCAN": 0.07, "r²SCAN": 0.03}, "Marcus's_barrier_eV": {"HSE06": 0.01, "DD-r²SCAN": 0.06, "HISS": 0.14, "r²SCAN": 0.02}, "emitted_light_eV": {"HSE06": 0.23, "DD-r²SCAN": 0.5, "HISS": 0.81}, "absorbed_light_that_frees_the_carrier_eV": {"HSE06": 2.55, "DD-r²SCAN": 2.8, "HISS": 3.41, "r²SCAN": 1.52}, "direct_multiphonon_cross_section_at_300_K_cm²": {"HSE06": 2.6e-14, "DD-r²SCAN": 8.6e-15, "HISS": 1.2e-15, "r²SCAN": 1.3e-14}, "its_range_among_the_hybrids_in_decades": 1.3, "in_HSE06": {"coupling_eV_per_u½Å": 0.053, "coupling_taken_at": "V_Ti(0)", "Sommerfeld_factor_at_300_K": 1.2, "coefficient_at_300_K_cm³_per_s": 3e-07, "cross_section_cm²": {"150 K": 3.9e-14, "450 K": 2e-14}, "its_activation_energy_near_300_K_eV": -0.02}}, "hole_capture": {"reaction": "V_Ti(0) + h⁺ → V_Ti(+1)", "centre": "neutral", "energy_released_eV": {"HSE06": 1.94, "DD-r²SCAN": 2.08, "HISS": 1.91, "r²SCAN": 1.69}, "Marcus's_barrier_eV": {"HSE06": 0.13, "DD-r²SCAN": 0.19, "HISS": 0.07, "r²SCAN": 0.18}, "emitted_light_eV": {"HSE06": 0.8, "DD-r²SCAN": 0.95, "HISS": 0.65, "r²SCAN": 0.78}, "its_width_at_0_K_eV": {"HSE06": 0.53, "DD-r²SCAN": 0.52, "r²SCAN": 0.49}, "absorbed_light_that_frees_the_carrier_eV": {"HSE06": 3.13, "DD-r²SCAN": 3.25, "HISS": 3.25}, "direct_multiphonon_cross_section_at_300_K_cm²": {"HSE06": 4.9e-18, "DD-r²SCAN": 1.2e-18, "HISS": 1.6e-17, "r²SCAN": 3.4e-18}, "its_range_among_the_hybrids_in_decades": 1.1, "in_HSE06": {"coupling_eV_per_u½Å": 0.018, "coupling_taken_at": "V_Ti(0)", "Sommerfeld_factor_at_300_K": 1.0, "coefficient_at_300_K_cm³_per_s": 3.2e-11, "cross_section_cm²": {"150 K": 2.9e-18, "450 K": 9e-18}, "its_activation_energy_near_300_K_eV": 0.03}}, "agreement_between_methods": {"the_level_lies": {"in the gap's upper half": "HSE06, DD-r²SCAN and r²SCAN", "in the gap's lower half": "HISS"}, "the_lower_barrier_on_the_curves_is": {"the electron's": "HSE06, DD-r²SCAN and r²SCAN", "neither, within 0.05 eV or both too high": "HISS"}, "the_electron's_capture_is": {"inverted": "HSE06, DD-r²SCAN and HISS", "not inverted": "r²SCAN"}, "the_hole's_capture_is": {"inverted": "HSE06, DD-r²SCAN, HISS and r²SCAN"}, "range_of_λ_among_the_hybrids_as_percent_of_its_mean": 12}, "atoms_in_HSE06": {"orbital_that_takes_the_carrier": "By Löwdin's projections at x = 0.5 and one k-point, which can make like atoms differ, it has 71% on V1 (mostly d), 7% on O2 (mostly p) and 7% on O3 (mostly p), and 1% on the half of the atoms that is furthest from the defect.", "bonds_and_near_distances_that_change_most_Å_from_+1_to_0": ["O3–Ti2 2.206 → 1.952", "O2–Ti1 2.210 → 1.961", "O2–V1 1.732 → 1.932", "O3–V1 1.739 → 1.938", "O8–Ti2 1.820 → 1.945", "Ti1–O7 1.818 → 1.939"], "columns": "atom | place at x = 0, in Å from the defect's middle | move to x = 1, in Å | moments at x = 0 and 1, in μB | Bader charges likewise", "nearest_atoms": ["V1 | 0.00 0.00 0.00 | 0.07 0.01 -0.03 | 0.00 0.90 | 2.42 2.26", "O1 | 0.16 0.07 1.72 | -0.04 0.01 0.00 | 0.00 -0.04 | -1.18 -1.24", "O2 | -1.10 -1.34 -0.08 | -0.14 -0.07 0.00 | 0.00 0.03 | -1.19 -1.34", "O3 | -1.18 1.27 -0.18 | -0.13 0.09 -0.01 | 0.00 0.03 | -1.19 -1.34", "O4 | 1.55 -1.31 -0.09 | -0.03 -0.04 0.01 | 0.00 0.02 | -1.32 -1.33", "O5 | 1.48 1.41 -0.18 | -0.02 0.03 -0.01 | 0.00 0.02 | -1.32 -1.33", "O6 | 0.15 -0.05 -2.07 | -0.03 -0.01 0.02 | 0.00 -0.01 | -1.32 -1.34", "Sr1 | -2.74 0.01 1.93 | 0.05 0.00 -0.03 | 0.00 0.00 | 1.64 1.64", "Sr2 | 0.07 -2.79 1.92 | -0.01 0.03 -0.02 | 0.00 0.00 | 1.64 1.64", "Sr3 | 0.07 2.80 1.91 | 0.01 -0.02 -0.01 | 0.00 0.00 | 1.64 1.64", "Sr4 | -2.71 0.00 -2.04 | 0.03 0.00 0.04 | 0.00 0.00 | 1.64 1.64", "Sr5 | 2.84 0.00 1.89 | 0.01 0.01 0.01 | 0.00 0.00 | 1.64 1.64", "Sr6 | 0.08 -2.76 -2.02 | -0.02 0.01 0.02 | 0.00 0.00 | 1.64 1.64", "Sr7 | 0.08 2.76 -2.02 | -0.02 -0.01 0.02 | 0.00 0.00 | 1.64 1.64", "Ti1 | -2.75 -2.80 -0.06 | 0.06 0.07 0.01 | 0.00 0.01 | 2.38 2.40", "Ti2 | -2.74 2.82 -0.05 | 0.06 -0.09 0.01 | 0.00 0.01 | 2.38 2.40", "O7 | -4.04 -4.08 -0.17 | -0.01 -0.02 -0.02 | 0.00 0.00 | -1.31 -1.36", "O8 | -3.95 4.18 -0.08 | -0.03 0.01 0.00 | 0.00 0.00 | -1.32 -1.36"]}, "curves_in_HSE06": {"columns": "x | Q in u½Å | the cell's energy in eV above its own minimum, of V_Ti(+1) | of V_Ti(0). Brackets mark a point that the curve leaves out, as one charge's electrons are changing their state there or before it, and a dash one that wasn't obtained.", "points": ["-1.21 | -2.79 | 2.640 | –", "-0.94 | -2.16 | 1.437 | –", "-0.66 | -1.52 | 0.638 | (2.379)", "-0.37 | -0.86 | 0.185 | (1.654)", "0.00 | 0.00 | 0.000 | (0.869)", "0.25 | 0.58 | 0.065 | 0.485", "0.50 | 1.15 | 0.240 | 0.212", "0.75 | 1.73 | 0.499 | 0.053", "1.00 | 2.31 | 0.828 | 0.000", "1.41 | 3.25 | 1.520 | 0.153", "1.79 | 4.14 | 2.424 | 0.650", "2.11 | 4.88 | 3.502 | 1.460", "2.41 | 5.57 | 4.903 | 2.665"]}, "host_crystal": {"primitive_cell_Å": ["-5.5178 0.0000 0.0000", "0.0000 -5.5178 0.0000", "2.7589 2.7589 3.9129"], "supercell_matrix": [[-2, 1, 0], [-1, -1, 1], [2, 1, 3]], "nearest_image_Å": 12.3, "means_over_directions_in_r²SCAN": {"optical_permittivity": 5.65, "static_permittivity": 335.0, "mean_longitudinal_optical_phonon_meV": 91}, "masses_of_one_band_and_valley_in_HSE06": {"electron": {"density_of_states": 1.0, "harmonic_mean": 0.59}, "hole": {"density_of_states": 3.2, "harmonic_mean": 1.2}}}, "notes_on_the_results": {"notes_with_values_in_HSE06_unless_they_name_another_method": ["In HSE06, HISS and r²SCAN the carrier changes its orbital on the defect between the minima. The curves keep to one orbital, so barriers beyond that change are less sure.", "In the search for starts, HSE06's perfect cell of this host gained energy by distorting, and a defect's two charges may take unequal parts of that gain."]}, "run_times": ["HSE06 relaxation and search for lower electronic states in our DFT code, 3 runs (130 atoms): 25 to 30 s each on one H100.", "HSE06 in our DFT code: both charges' relaxations, the points of both curves, and the searches for lower electronic states (130 atoms): 198 s on one H100.", "HSE06 relaxation of the perfect supercell, and band edges in the primitive cell, in our DFT code (130 atoms): 22 s on one H100.", "HSE06 electron–phonon couplings with the band edges in our DFT code (130 atoms): 123 s on one H100.", "DD-r²SCAN in our DFT code: both charges' relaxations, the points of both curves, and the searches for lower electronic states (130 atoms): 273 s on one H100.", "DD-r²SCAN relaxation of the perfect supercell, and band edges in the primitive cell, in our DFT code (130 atoms): 32 s on one H100.", "HISS in our DFT code: both charges' relaxations, the points of both curves, and the searches for lower electronic states (130 atoms): 258 s on one H100.", "HISS relaxation of the perfect supercell, and band edges in the primitive cell, in our DFT code (130 atoms): 38 s on one H100.", "r²SCAN in our DFT code: both charges' relaxations, the points of both curves, and the searches for lower electronic states (130 atoms): 694 s on 32 vCPUs (AMD EPYC 9755).", "r²SCAN relaxation of the perfect supercell, and band edges in the primitive cell, in our DFT code (130 atoms): 18 s on 32 vCPUs (Intel Xeon)."]}